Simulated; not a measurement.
{"formula": "CsMo3S3", "space_group": "P6_3/m", "property": "electron–phonon coupling and superconductivity", "method": {"name": "An attempt at harmonic phonons and their coupling to the electrons by linear response in r²SCAN, without spin–orbit coupling", "program": "dft", "known_error": "In our tests on 39 superconductors it gave 0.3 to 5.5 times the measured transition temperature, and typically 1.3 times, on 20 its λ was typically 1.5 times the value inferred from experiment, and a few metals that hardly superconduct, or don't, got transitions of up to 12 K."}, "caution": "The crystal's structure or ground state is in some doubt; see the notes after the results.", "values": {"electron_phonon_coupling_lambda": null, "superconducting_temperature_K": null}, "structure": {"cell": {"a": 9.414, "c": 4.426}, "sites": [["Cs", "2c", "1/3", "2/3", 0.25], ["Mo", "6h", 0.0249, 0.1728, 0.25], ["S", "6h", 0.3276, 0.2786, 0.25]], "relaxed_in": "r²SCAN", "starting_structure": "a calculated one from the Materials Project"}, "ground_state": {"method": "r²SCAN", "program": "dft", "energy_above_hull_meV_per_atom": 0, "magnetic_order": "none"}, "notes_on_the_results": {"notes": ["No value is given. On its mesh of k-points, and without spin–orbit coupling, r²SCAN gives it a gap of about 0.9 eV, so the linear response wasn't started. The crystal may be a semiconductor, or a semimetal whose small pockets that mesh misses.", "The remaining notes are on the crystal's structure and ground state.", "The ground state's bands, in r²SCAN, touch or overlap only slightly, and that functional can close a real gap."]}, "run_times": {"this_property": ["r²SCAN single point, 2 runs (14 atoms): 9 s (45 k-points) and 14 s (144 k-points) on 4 vCPUs (AMD EPYC).", "r²SCAN relaxation (14 atoms, 45 k-points, 3 steps): 14 s on 4 vCPUs (AMD EPYC).", "Together these used 2.5 vCPU-minutes."]}}